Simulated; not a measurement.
{"title": "On MnCl₂(10-14), one Mn atom takes 1 py", "sort": "ligand addition", "process": "A model of a step in thermal atomic layer etching. Materials and reagents are varied systematically, so this pair needn't be a known or workable etch.", "surface": "MnCl₂(10-14). The reacting atom is one of the top Mn atoms, chosen for its low coordination. It starts with 5 Cl as neighbours, of which no Cl is terminal.", "notation": "Each energy is that of its equation's right side less the left, so it's negative where energy is released. What isn't in square brackets is a gas. py is pyridine.", "series": [{"series": "On chlorides, heavier halides and chlorinated surfaces, a metal atom takes 1 py", "what_changes": "the surface", "here": "MnCl₂(10-14)"}, {"series": "On the (10-14) face of a dichloride of the CdCl₂ type, a metal atom takes 1 py", "what_changes": "the compound", "here": "MnCl₂"}, {"series": "On MnCl₂(10-14), one Mn atom takes 1 of a neutral base", "what_changes": "the ligand", "here": "py"}, {"series": "On MnCl₂(10-14), one Mn atom takes one py after another", "what_changes": "their number", "here": 1}], "method": {"slab": "The slab was cut from the crystal, at r²SCAN+rVV10's lattice, as a stoichiometric and nonpolar one whose ending the learned potential PET-MAD chose. Both its sides were relaxed in r²SCAN+rVV10 before its lowest atoms were held. Its ions start in high spin, all parallel. The searches for lower electronic states keep that order, and no Hubbard U is used. For this record DFT relaxed all but the 18 held atoms of the slab's 72 (Mn₂₄Cl₄₈), in a periodic cell of 13.15 by 13.15 Å at 66° (1.58 nm²) that is 27.5 Å high.", "dft": "Plane-wave PAW DFT in our DFT code, with a cutoff of 570 eV (around which the plane waves fade out), the Γ point alone, Gaussian smearing of 0.02 eV and a dipole correction. Each gas is one molecule in a box, at the same cutoff. Structures were converged on r²SCAN+rVV10's own forces, to 0.03 eV/Å unless a doubt says otherwise, by our optimiser, in which a learned potential only chooses the next point. Each energy is then a single point with a search for lower electronic states, magnetic ones included. The values in HSE06-D3(BJ), rev-vdW-DF2, RPBE and ωB97M-V are such single points on r²SCAN+rVV10's structures, and not those methods' own minima or saddles. RPBE has no dispersion term, so can put a state that dispersion binds, as it does a large adsorbed molecule, far too high.", "search": "Each changed surface was searched with the potential PET-MAD-S 1.6, learned from r²SCAN without spin, with D3(BJ) added, in 144 to 480 relaxations from random starts, short hot dynamics, ligands placed anew and hops of anions. That potential was shown Mg in place of Mn. The lowest forms were then annealed and ranked again by a second learned potential, for further starts. Only forms in which every ligand is whole and bonded to the reacting atom, and no other metal atom has moved by over 1.6 Å, were counted. Those counts include a deeper search, from new starts and with more moves of anions, for the surface without its Mn atom and 2 Cl. The vacancy was also searched without the limit on moves, which gained 0.1 eV at most. Molecules' shapes and spins were searched with the learned potential OrbMol-v2. DFT relaxed the lowest one or few of each, and its own lowest is given. A lower form may exist.", "crystal": "The bulk crystal is MnCl₂ in the space group R-3m, relaxed in r²SCAN+rVV10, with a 7×7×7 mesh of k-points. It starts as a ferromagnet, and its largest moment in μB ends at 4.6 in HSE06-D3(BJ), 4.6 in RPBE, 4.5 in rev-vdW-DF2, 4.6 in r²SCAN+rVV10 and 4.6 in ωB97M-V."}, "known_errors": ["This sort of step hasn't been checked against measurements on surfaces.", "A search with twice the effort and another seed led DFT to a form of one of the changed surfaces over 0.1 eV lower in 11 of 46 repeated cases (by up to 1.33 eV). Those repeats were made without any deeper search. On halides, slabs with 1.5 to 2.1 times the atoms changed 12 cases' energies by 0.076 eV on average (2.1% of their mean size), and by at most 0.22. VASP, on the same structures and where it found the same total moments, changed 26 cases' energies by 0.035 eV on average (1.3% of their mean size), and by at most 0.18. A finer k-mesh changed 24 cases' energies by 0.007 eV on average (0.2% of their mean size), and by at most 0.08.", "With two or more ligands on the atom, one search alone can miss a far lower form. ", "Molecules and crystals passed our check of the changes between like cases, against measured or tabulated enthalpies, which include the vibrations that these energies lack. r²SCAN+rVV10's mean errors, with their shares of the enthalpies' mean size, were 0.17 eV (5%) for 19 sublimations of halides, 0.10 eV (9%) for 13 gaseous dimers and adducts, 0.31 eV (33%) for 9 gas reactions that each exchange two to four F for Cl (half of it from InF₃ alone) and 0.33 eV (35%) for 4 reactions that form gaseous acetylacetonates. In the first two groups its values mostly lie above the enthalpies. On r²SCAN+rVV10's structures the four shares were 4, 8, 50 and 52% in HSE06-D3(BJ); 11, 10, 39 and 46% in rev-vdW-DF2; 43, 42, 41 and 53% in RPBE; 4, 5, 35 and 24% in ωB97M-V.", "Energies are electronic ones, extrapolated to no smearing, with no zero-point, thermal or entropy terms and no spin–orbit coupling. They hold for this slab and coverage, and the slab's size wasn't varied for this case.", "These are differences between minima. No barrier was calculated, nor any decomposition of the ligands, and each gas is the one written molecule, though some would condense or form larger ones."], "values": [{"quantity": "energy to take up the last ligand", "definition": "[the starting surface] + pyridine → [the surface with 1 py on its Mn atom]", "eV": {"r²SCAN+rVV10": -1.22, "HSE06-D3(BJ)": -1.21, "rev-vdW-DF2": -1.12, "RPBE": -0.55, "ωB97M-V": -1.25}, "agreement": "The 4 methods with dispersion agree on the sign, and span 0.13 eV, or 11% of r²SCAN+rVV10's value. RPBE, without dispersion, has the same sign as r²SCAN+rVV10."}, {"quantity": "energy for the atom to leave with its ligands", "definition": "[the surface with 1 py on its Mn atom] → [the surface without its Mn atom and 2 Cl] + MnCl₂(py)", "eV": {"r²SCAN+rVV10": 2.76, "HSE06-D3(BJ)": 2.95, "rev-vdW-DF2": 2.26, "RPBE": 0.76, "ωB97M-V": 3.03}, "agreement": "The 4 methods with dispersion agree on the sign, and span 0.77 eV, or 28% of r²SCAN+rVV10's value. RPBE, without dispersion, has the same sign as r²SCAN+rVV10."}, {"quantity": "energy for the atom to leave as its plain halide", "definition": "[the starting surface] → [the surface without its Mn atom and 2 Cl] + MnCl₂", "eV": {"r²SCAN+rVV10": 2.81, "HSE06-D3(BJ)": 3.01, "rev-vdW-DF2": 2.31, "RPBE": 1.07, "ωB97M-V": 3.09}, "agreement": "The 4 methods with dispersion agree on the sign, and span 0.78 eV, or 28% of r²SCAN+rVV10's value. RPBE, without dispersion, has the same sign as r²SCAN+rVV10."}, {"quantity": "energy of the whole removal from this site", "definition": "[the starting surface] + pyridine → [the surface without its Mn atom and 2 Cl] + MnCl₂(py)", "eV": {"r²SCAN+rVV10": 1.53, "HSE06-D3(BJ)": 1.74, "rev-vdW-DF2": 1.14, "RPBE": 0.21, "ωB97M-V": 1.78}, "agreement": "The 4 methods with dispersion agree on the sign, and span 0.64 eV, or 42% of r²SCAN+rVV10's value. RPBE, without dispersion, has the same sign as r²SCAN+rVV10."}, {"quantity": "energy of the whole removal from the bulk crystal", "definition": "[one Mn atom's share of the bulk crystal] + pyridine → MnCl₂(py)", "eV": {"r²SCAN+rVV10": 1.02, "HSE06-D3(BJ)": 1.14, "rev-vdW-DF2": 0.73, "RPBE": 0.0, "ωB97M-V": 1.16}, "agreement": "The 4 methods with dispersion agree on the sign, and span 0.43 eV, or 42% of r²SCAN+rVV10's value."}], "states": {"about": "All of these are r²SCAN+rVV10's, unless a key names another method. An atom's number is its place in the cell, and a bonded neighbour is any atom within about 1.3 times the sum of the covalent radii. Atoms' moments are Hirshfeld's. A slab's gap and edges are those of the whole thin slab at its k-points, surface states and underside included, so they aren't the material's own. Where a molecule has no bound empty level, its LUMO is a state of its box. The dipole is the whole cell's, and is positive where its positive end is on top. Numbers differ from state to state. Positions are those of the reacting atom, its ligands and their bonded neighbours, or of the atoms around a vacancy, with the vacuum along +z.", "each": [{"state": "the starting surface", "formula": "Mn₂₄Cl₄₈", "bonded_neighbours_Å": {"Mn10": "Cl62 2.41, Cl61 2.41, Cl28 2.46, Cl59 2.59, Cl60 2.59"}, "bonds_that_tie_it_to_the_surface_Å": {"Mn10": [2.41, 2.41, 2.46, 2.59, 2.59]}, "bader_charges_e": {"Mn10": 1.41}, "moments_muB": {"cell": 120.0, "Mn10": 4.63, "sizes on the other Mn": "4.61 to 4.63"}, "gap_eV": {"r²SCAN+rVV10": 2.5, "HSE06-D3(BJ)": 4.2}, "band_edges_from_the_vacuum_eV": {"r²SCAN+rVV10": {"highest_filled": -6.2, "lowest_empty": -3.71}, "HSE06-D3(BJ)": {"highest_filled": -7.09, "lowest_empty": -2.89}}, "dipole_e_Å": 0.0, "positions_Å": "Mn10 12.88 0.41 13.81; Cl28 13.06 0.14 11.37; Cl59 15.41 -0.12 13.95; Cl60 12.34 -2.12 13.95; Cl61 13.61 2.65 14.31; Cl62 10.54 0.65 14.31"}, {"state": "the surface with 1 py on its Mn atom", "formula": "Mn₂₄C₅H₅NCl₄₈", "other_starts_relaxed_by_dft_lie_higher_by_eV": [0.12], "bonded_neighbours_Å": {"Mn10": "N73 2.20, Cl62 2.46, Cl61 2.46, Cl28 2.58, Cl60 2.67, Cl59 2.68"}, "bonds_that_tie_it_to_the_surface_Å": {"Mn10": [2.46, 2.46, 2.58, 2.67, 2.68]}, "ligands'_bonds_to_metal_atoms_Å": ["py: N73–Mn10 2.20"], "rise_from_its_starting_place_Å": 0.31, "bader_charges_e": {"Mn10": 1.44, "N73": -1.34, "sum over the ligands": 0.08}, "moments_muB": {"cell": 120.0, "Mn10": 4.6, "sizes on the other Mn": "4.60 to 4.63"}, "gap_eV": {"r²SCAN+rVV10": 2.5, "HSE06-D3(BJ)": 4.12}, "band_edges_from_the_vacuum_eV": {"r²SCAN+rVV10": {"highest_filled": -5.14, "lowest_empty": -2.64}, "HSE06-D3(BJ)": {"highest_filled": -6.04, "lowest_empty": -1.93}}, "dipole_e_Å": 0.93, "positions_Å": "Mn10 12.95 0.31 14.12; Cl28 13.07 0.12 11.55; Cl59 15.58 -0.10 13.94; Cl60 12.26 -2.27 13.95; Cl61 13.64 2.67 14.28; Cl62 10.51 0.62 14.28; N73 13.22 -0.11 16.26; C74 12.68 0.73 17.15; C75 12.82 0.55 18.52; C76 13.53 -0.54 18.98; C77 14.09 -1.42 18.06; C78 13.92 -1.17 16.71; H79 12.13 1.57 16.74; H80 12.36 1.26 19.20; H81 13.66 -0.71 20.04; H82 14.66 -2.28 18.37; H83 14.34 -1.82 15.95"}, {"state": "pyridine", "formula": "C₅H₅N", "bader_charges_e": {"N1": -1.24}}, {"state": "the surface without its Mn atom and 2 Cl", "formula": "Mn₂₃Cl₄₆", "bonded_neighbours_Å": {"Cl27": "Mn22 2.41, Mn23 2.41", "Cl58": "Mn21 2.30, Mn22 2.53", "Cl59": "Mn14 2.30, Mn23 2.53", "Mn22": "Cl27 2.41, Cl58 2.53, Cl52 2.53, Cl57 2.61, Cl48 2.61, Cl46 2.66", "Mn23": "Cl27 2.41, Cl59 2.53, Cl52 2.53, Cl44 2.61, Cl55 2.61, Cl50 2.66", "Mn21": "Cl58 2.30, Cl63 2.35, Cl57 2.43, Cl56 2.44", "Mn14": "Cl59 2.30, Cl60 2.35, Cl44 2.43, Cl45 2.44"}, "moments_muB": {"cell": 115.0, "sizes on the other Mn": "4.60 to 4.63"}, "gap_eV": {"r²SCAN+rVV10": 2.47, "HSE06-D3(BJ)": 4.17}, "dipole_e_Å": 0.17, "positions_Å": "Mn14 9.83 -2.12 13.86; Mn21 16.43 2.19 13.86; Mn22 15.44 -0.28 11.58; Mn23 12.49 -2.21 11.58; Cl27 13.07 0.13 11.41; Cl58 15.49 0.10 14.08; Cl59 12.12 -2.10 14.08"}, {"state": "MnCl₂(py)", "formula": "MnC₅H₅NCl₂", "bonded_neighbours_Å": {"Mn1": "N4 2.17, Cl2 2.22, Cl3 2.22"}, "bader_charges_e": {"Mn1": 1.34, "Cl2": -0.71, "Cl3": -0.71, "N4": -1.36}, "moments_muB": {"molecule": 5.0, "Mn1": 4.63, "Cl2": 0.13, "Cl3": 0.13}, "homo_lumo_gap_eV": {"r²SCAN+rVV10": 2.54, "HSE06-D3(BJ)": 3.97}, "positions_Å": "Mn1 7.67 8.18 7.94; Cl2 6.96 9.44 6.27; Cl3 8.21 6.19 8.76; N4 8.01 9.57 9.58; C5 8.45 9.13 10.76; C6 8.68 9.98 11.83; C7 8.44 11.34 11.66; C8 7.97 11.79 10.44; C9 7.77 10.88 9.42; H10 8.63 8.06 10.83; H11 9.04 9.58 12.77; H12 8.60 12.03 12.48; H13 7.77 12.84 10.27; H14 7.41 11.17 8.44"}, {"state": "MnCl₂", "formula": "MnCl₂", "bonded_neighbours_Å": {"Mn1": "Cl2 2.16, Cl3 2.16"}, "bader_charges_e": {"Mn1": 1.31, "Cl3": -0.66}, "moments_muB": {"molecule": 5.0, "Mn1": 4.75, "Cl2": 0.13, "Cl3": 0.13}}]}, "run_times": ["r²SCAN+rVV10 relaxation in our DFT code, with the learned potential PET-MAD choosing the steps, 5 runs (69 to 83 atoms): 179 to 798 s each on 16 vCPUs (AMD EPYC, Intel Xeon).", "r²SCAN+rVV10 single point in our DFT code, with a search for lower electronic states, 5 runs (69 to 83 atoms): 123 to 280 s each on 16 vCPUs (AMD EPYC, Intel Xeon 6975P-C).", "search for low forms with the learned potential PET-MAD and D3(BJ), 5 runs (69 to 83 atoms): 584 to 1,474 s each on 16 vCPUs (AMD EPYC, Intel Xeon).", "search for low forms with the learned potential PET-MAD and D3(BJ) (72 atoms): 858 s on 32 vCPUs (AMD EPYC).", "rev-vdW-DF2 single point in our DFT code, with a search for lower electronic states, 4 runs (69 to 83 atoms): 45 to 108 s each on 16 vCPUs (AMD EPYC, Intel Xeon).", "RPBE single point in our DFT code, with a search for lower electronic states, 4 runs (69 to 83 atoms): 33 to 70 s each on 16 vCPUs (AMD EPYC).", "HSE06-D3(BJ) single point in our DFT code, with a search for lower electronic states, 3 runs (69 to 72 atoms): 20 to 24 s each on one H200.", "ωB97M-V single point in our DFT code, with a search for lower electronic states, 2 runs (69 to 72 atoms): 53 to 66 s each on one H200.", "anneals by molecular dynamics, and relaxations with a learned potential, and not DFT, 3 runs (69 to 83 atoms): 101 to 120 s each on one shared H100.", "HSE06-D3(BJ) single point in our DFT code, with a search for lower electronic states (83 atoms): 25 s on one H100.", "ωB97M-V single point in our DFT code, with a search for lower electronic states, 2 runs (69 to 83 atoms): 62 to 72 s each on one H100.", "search for a molecule's low forms with the learned potential OrbMol-v2, 3 runs (3 to 14 atoms): 31 to 59 s each on 8 vCPUs (AMD EPYC, Intel Xeon).", "r²SCAN+rVV10 relaxation of a molecule in our DFT code, with the learned potential OrbMol-v2 choosing the steps, 3 runs (3 to 14 atoms): 59 to 319 s each on 16 vCPUs (AMD EPYC, Intel Xeon).", "r²SCAN+rVV10 single point of a molecule in our DFT code, with a search for lower electronic states, 2 runs (3 to 11 atoms): 61 to 74 s each on 8 vCPUs (AMD EPYC).", "rev-vdW-DF2 single point of a molecule in our DFT code, with a search for lower electronic states, 2 runs (3 to 11 atoms): 30 to 35 s each on 8 vCPUs (AMD EPYC).", "RPBE single point of a molecule in our DFT code, with a search for lower electronic states, 2 runs (3 to 11 atoms): 16 to 20 s each on 8 vCPUs (AMD EPYC).", "HSE06-D3(BJ) single point of a molecule in our DFT code, with a search for lower electronic states (11 atoms): 37 s on 8 vCPUs (AMD EPYC).", "ωB97M-V single point of a molecule in our DFT code, with a search for lower electronic states (11 atoms): 92 s on 8 vCPUs (AMD EPYC).", "r²SCAN+rVV10 single point of a molecule in our DFT code, with a search for lower electronic states (14 atoms): 74 s on 16 vCPUs (AMD EPYC).", "rev-vdW-DF2 single point of a molecule in our DFT code, with a search for lower electronic states (14 atoms): 67 s on 16 vCPUs (Intel Xeon).", "RPBE single point of a molecule in our DFT code, with a search for lower electronic states (14 atoms): 36 s on 16 vCPUs (AMD EPYC).", "HSE06-D3(BJ) single point of a molecule in our DFT code, with a search for lower electronic states (14 atoms): 24 s on one H100.", "ωB97M-V single point of a molecule in our DFT code, with a search for lower electronic states (14 atoms): 26 s on one H100.", "HSE06-D3(BJ) single point of a molecule in our DFT code, with a search for lower electronic states (3 atoms): 15 s on one H200.", "ωB97M-V single point of a molecule in our DFT code, with a search for lower electronic states (3 atoms): 23 s on one H200.", "r²SCAN+rVV10 single point of the bulk crystal in our DFT code, with a search for lower electronic states (3 atoms): 7 s on 16 vCPUs (AMD EPYC).", "rev-vdW-DF2 single point of the bulk crystal in our DFT code, with a search for lower electronic states (3 atoms): 6 s on 16 vCPUs (AMD EPYC).", "RPBE single point of the bulk crystal in our DFT code, with a search for lower electronic states (3 atoms): 6 s on 16 vCPUs (AMD EPYC).", "HSE06-D3(BJ) single point of the bulk crystal in our DFT code, with a search for lower electronic states (3 atoms): 14 s on one H100.", "ωB97M-V single point of the bulk crystal in our DFT code, with a search for lower electronic states (3 atoms): 23 s on one H200."]}